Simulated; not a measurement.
{"formula": "HgCd2S3", "space_group": "Cc", "property": "Seebeck coefficient against doping and temperature", "of": {"carriers": "holes"}, "method": {"name": "Boltzmann equation at a constant relaxation time, on r²SCAN's bands with spin–orbit coupling and without rVV10", "program": "The DFT code and BoltzTraP2 26.3.1", "known_error": "In our tests on 18 doped crystals with gaps under 1 eV in r²SCAN, it missed 76 measured coefficients by 24 μV/K in the median, and nine in ten by under 100."}, "notes": ["BoltzTraP2 interpolated the bands from 448 k-points that symmetry leaves distinct, and misses further points near the edges by about 2 meV.", "Each mass is that of one parabolic band with as many holes and the same conductivity or Seebeck coefficient. Those are of the holes alone, and count the undoped crystal's own among them.", "The values without an axis are for grains of all orientations side by side. In so low a symmetry the axes are the conductivity's principal ones, which are found anew at each doping and temperature.", "While one sign of carrier conducts, the coefficient depends on how the relaxation time changes with energy, and not on its length. The second set of values has scattering in proportion to the density of states, which in doped crystals missed measurements by more, nearly always falling short, and sometimes had the wrong sign.", "The highest power factor is sought among the dopings of 10¹⁷ to 10²¹ per cm³ that give the coefficient the carriers' own sign, and leave the Fermi level within 0.5 eV of the gap.", "Doping only moves the Fermi level in the static crystal's bands, which is crude at 10²¹ per cm³. Phonon drag and polarons are left out, and whether the crystal can be so doped or so heated isn't calculated.", "The remaining notes are on the crystal's structure and ground state.", "Without spin–orbit coupling, a narrow gap in r²SCAN+rVV10 of a compound of Sb, Te, Hg or Tl can be too wide as well as too narrow."], "caution": "Some of these results are doubtful; see the notes after them.", "structure": {"cell": {"a": 7.182, "b": 12.436, "c": 7.188, "beta": 109.53}, "sites": [["Hg", "4a", 0, 0.0841, 0], ["Cd", "4a", 0.0001, 0.25, 0.5002], ["Cd", "4a", 0.4985, 0.0829, 0.5002], ["S", "4a", 0.3729, 0.4159, 0.123], ["S", "4a", 0.3739, 0.2483, 0.6266], ["S", "4a", 0.3774, 0.0837, 0.1266]], "relaxed_in": "r²SCAN+rVV10", "starting_structure": "a calculated one from the Alexandria database"}, "values": {"net_doping_per_cm3": [1e+18, 1e+19, 1e+20, 1e+21], "seebeck_coefficient_microvolt_per_K": {"300 K": [592, 394, 204, 63], "600 K": [681, 483, 287, 113], "900 K": [618, 530, 334, 149]}, "seebeck_coefficient_with_scattering_by_density_of_states_microvolt_per_K": {"300 K": [536, 340, 161, 41], "600 K": [623, 433, 240, 78], "900 K": [-455, 412, 286, 108]}, "seebeck_coefficient_by_axis_microvolt_per_K": {"best conducting": {"300 K": [586, 388, 200, 63], "600 K": [678, 480, 285, 112], "900 K": [619, 528, 332, 147]}, "second": {"300 K": [595, 397, 206, 64], "600 K": [682, 485, 289, 116], "900 K": [621, 534, 338, 153]}, "third": {"300 K": [596, 399, 207, 63], "600 K": [682, 484, 288, 112], "900 K": [613, 529, 333, 146]}}, "conductivity_over_relaxation_time_1e18_per_ohm_m_s": {"300 K": [0.033, 0.33, 3.3, 32], "600 K": [0.033, 0.33, 3.2, 31], "900 K": [0.034, 0.31, 3.1, 30]}, "conductivity_over_relaxation_time_by_axis_1e18_per_ohm_m_s": {"best conducting": {"300 K": [0.036, 0.36, 3.5, 33], "600 K": [0.034, 0.34, 3.4, 32], "900 K": [0.036, 0.33, 3.2, 31]}, "second": {"300 K": [0.032, 0.32, 3.2, 32], "600 K": [0.032, 0.32, 3.2, 31], "900 K": [0.034, 0.31, 3.1, 30]}, "third": {"300 K": [0.031, 0.31, 3.2, 31], "600 K": [0.031, 0.31, 3.1, 30], "900 K": [0.033, 0.3, 3.0, 29]}}, "undoped_seebeck_coefficient_microvolt_per_K": {"600 K": -534, "900 K": -336}, "undoped_seebeck_coefficient_with_scattering_by_density_of_states_microvolt_per_K": {"600 K": -744, "900 K": -482}, "undoped_seebeck_coefficient_by_axis_microvolt_per_K": {"best conducting": {"600 K": -524, "900 K": -332}, "second": {"600 K": -537, "900 K": -336}, "third": {"600 K": -541, "900 K": -342}}, "undoped_conductivity_over_relaxation_time_1e18_per_ohm_m_s": {"600 K": 0.0007, "900 K": 0.025}, "undoped_conductivity_over_relaxation_time_by_axis_1e18_per_ohm_m_s": {"best conducting": {"600 K": 0.00071, "900 K": 0.026}, "second": {"600 K": 0.0007, "900 K": 0.025}, "third": {"600 K": 0.00069, "900 K": 0.025}}, "undoped_carriers_of_each_sign_per_cm3": {"600 K": 3000000000000000.0, "900 K": 1.2e+17}, "fermi_level_below_the_valence_band_top_eV": {"300 K": [-0.11, -0.05, 0.02, 0.17], "600 K": [-0.28, -0.16, -0.03, 0.16], "900 K": [-0.46, -0.28, -0.1, 0.13]}, "conductivity_mass_in_electron_masses": {"300 K": [0.86, 0.85, 0.85, 0.88], "600 K": [0.87, 0.87, 0.87, 0.9], "900 K": [0.9, 0.9, 0.9, 0.95]}, "seebeck_mass_in_electron_masses": {"300 K": [2.1, 2.1, 2.1, 2.2], "600 K": [2.1, 2.1, 2.1, 2.1], "900 K": [2.1, 2.1, 2.1, 2.0]}, "highest_power_factor_over_relaxation_time_1e10_W_per_m_K2_s": {"300 K": 16, "600 K": 42, "900 K": 66}, "doping_at_that_power_factor_per_cm3": {"300 K": 3e+20, "600 K": 6e+20, "900 K": 9e+20}, "seebeck_coefficient_at_that_power_factor_microvolt_per_K": {"300 K": 135, "600 K": 144, "900 K": 157}, "gap_of_these_bands_eV": 0.93}, "ground_state": {"method": "r²SCAN+rVV10", "program": "dft", "energy_above_hull_meV_per_atom": 18, "magnetic_order": "none"}, "notes_on_the_results": {"notes": ["The undoped crystal's own electrons and holes change the coefficient by 10 μV/K or more up to 10¹⁸ per cm³ at 900 K, and the second set's often at heavier doping and lower temperature too. Those values hang on the gap, and on giving electrons and holes the same relaxation time. r²SCAN usually makes a gap too narrow. HSE06 gives these bands a gap of 1.51 eV.", "The bands have a gap of 0.93 eV, against a gap of 0.95 eV without spin–orbit coupling.", "Within 0.3 eV of their top, the valence bands have maxima at Γ (one valley, shared by 3 bands).", "The undoped values hang on the gap, and the coefficient above all on the assumption that electrons and holes have the same relaxation time. At 600 K they hold only for a perfect crystal, since a real one's defects can outnumber so few carriers. At 600 K the coefficient can be tens of μV/K off, since the sums count no state over 18 kT from the Fermi level. At 300 K the gap is too wide for the sums to give them."]}, "run_times": {"this_property": ["r²SCAN single point, 2 runs (12 atoms): 10 s (32 k-points) and 32 s (135 k-points) on 4 vCPUs (AMD EPYC).", "r²SCAN single point with band energies (12 atoms, 84 k-points, bands at 150 k-points): 22 s on 16 vCPUs (AMD EPYC).", "r²SCAN single point with band energies (12 atoms, 84 k-points, bands at 5 k-points): 33 s on 4 vCPUs (AMD EPYC).", "r²SCAN+SOC single point with band energies, 4 runs (12 atoms, 4×4×4 k-mesh): from 38 s (bands at 34 k-points) to 2.5 min (bands at 221 k-points) on 16 vCPUs (AMD EPYC), summing to 6.0 min.", "BoltzTraP2, band interpolation and Boltzmann transport (12 atoms, 14 bands, 448 irreducible k-points): 22 s on 4 vCPUs (AMD EPYC).", "BoltzTraP2, band interpolation and search for valleys (12 atoms, 14 bands, 448 irreducible k-points): 17 s on 4 vCPUs (AMD EPYC).", "Together these used 1.8 vCPU-hours."]}}